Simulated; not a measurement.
{"formula": "C6H13Cl3CoN2", "space_group": "P2_1", "property": "orbital make-up of the electronic states", "method": {"name": "r²SCAN+rVV10, with Löwdin's projections of the states", "program": "our DFT code", "known_error": "In our tests on 61 crystals, our DFT code and VASP agreed within 0.05 eV on a centre and 1 point on a share nine times in ten, but another choice of orbitals often changes a share by 10 to 60% of itself, and typically moves a centre by 0.1 eV, or by 0.3 for an early metal's d and 0.7 for a metal's p."}, "notes": ["Our DFT code projects the states on free atoms' orbitals, made orthogonal by Löwdin's method, and our own script averages over energy, so counts and shares are approximate.", "A shell's centre is the mean energy of the middle 80% of its filled states, over all its element's atoms, and its marks are the means around their 10% and 90% points. Its count includes its share of the bonds, so a formally empty shell has one too.", "What a shell has below the lowest energy that is counted, as in the 2s bands of N, O and F, is left out, so its count can be short.", "Energies are from the valence-band top, and states are counted down to −12 eV. A shell may have gaps between its marks, so its centre is a mean and needn't be a level. Weight in a distant band can pull a mark far out, and the centre too.", "The shares of the highest filled and the lowest empty state are means over any states that are degenerate with them. Those within 0.3 eV can differ, since a flatter band nearby can outweigh that state.", "The rest of the states lies in shells that aren't named, such as most elements' outer s, or in no orbital, as between the atoms. Most metals' empty p shells aren't projected on, so their neighbours' counts and shares take in part of that weight.", "The remaining notes are on the crystal's structure and ground state.", "Without a U, the gap in r²SCAN+rVV10 of a compound with moments on an open d shell can be several times too narrow.", "r²SCAN+rVV10 can choose the wrong magnetic order, or give one to a crystal that really has none."], "caution": "The crystal's structure or ground state is in some doubt; see the notes after the results.", "structure": {"cell": {"a": 6.657, "b": 12.333, "c": 6.821, "beta": 117.36}, "sites": [["N", "2a", 0.0175, 0, 0.287], ["N", "2a", 0.233, 0.3386, 0.7565], ["H", "2a", 0.0232, 0.9426, 0.0013], ["H", "2a", 0.0329, 0.7683, 0.5233], ["H", "2a", 0.0447, 0.7486, 0.2701], ["H", "2a", 0.0526, 0.5616, 0.4644], ["H", "2a", 0.1235, 0.0654, 0.3082], ["H", "2a", 0.1867, 0.5424, 0.0436], ["H", "2a", 0.2549, 0.3106, 0.0693], ["H", "2a", 0.2326, 0.9319, 0.5932], ["H", "2a", 0.2583, 0.5925, 0.7398], ["H", "2a", 0.2359, 0.3969, 0.4705], ["H", "2a", 0.2943, 0.8947, 0.374], ["H", "2a", 0.447, 0.4086, 0.0599], ["H", "2a", 0.4615, 0.4444, 0.7224], ["Co", "2a", 0.4428, 0.2096, 0.8001], ["C", "2a", 0.0082, 0.8067, 0.3698], ["C", "2a", 0.1045, 0.4693, 0.9519], ["C", "2a", 0.1488, 0.5298, 0.6309], ["C", "2a", 0.1603, 0.9072, 0.4207], ["C", "2a", 0.2736, 0.3789, 0.9771], ["C", "2a", 0.281, 0.4269, 0.6361], ["Cl", "2a", 0.2084, 0.763, 0.9582], ["Cl", "2a", 0.2969, 0.078, 0.9203], ["Cl", "2a", 0.4345, 0.1668, 0.4767]], "relaxed_in": "r²SCAN+rVV10", "starting_structure": "a measured one from the Crystallography Open Database"}, "values": {"filled_shells": {"N 2p": {"electrons_per_atom": 2.9, "centre_eV": -6.4, "lower_mark_eV": -9.9, "upper_mark_eV": -2.5}, "H 1s": {"electrons_per_atom": 0.6, "centre_eV": -6.02, "lower_mark_eV": -9.3, "upper_mark_eV": -3.7}, "Co 3d": {"electrons_per_atom": 7.3, "centre_eV": -2.03, "lower_mark_eV": -4.3, "upper_mark_eV": -0.1}, "C 2p": {"electrons_per_atom": 2.8, "centre_eV": -6.07, "lower_mark_eV": -9.0, "upper_mark_eV": -3.5}, "Cl 3p": {"electrons_per_atom": 5.6, "centre_eV": -2.57, "lower_mark_eV": -4.1, "upper_mark_eV": -1.2}}, "shares_within_0.3_eV_of_the_valence_band_top_percent": {"Co 3d": 80, "Cl 3p": 18, "C 2p": 1, "the rest": 1}, "shares_within_0.3_eV_of_the_conduction_band_bottom_percent": {"Co 3d": 81, "Cl 3p": 12, "C 2p": 1, "the rest": 5}, "shares_of_the_highest_filled_state_percent": {"Co 3d": 78, "Cl 3p": 21, "C 2p": 1, "the rest": 1}, "shares_of_the_lowest_empty_state_percent": {"Co 3d": 81, "Cl 3p": 11, "H 1s": 1, "C 2p": 1, "the rest": 6}, "other_spins_edge_below_the_valence_band_top_eV": 0.68, "other_spins_edge_above_the_conduction_band_bottom_eV": 2.2, "top_and_bottom_have_opposite_spins": false}, "ground_state": {"method": "r²SCAN+rVV10", "program": "our DFT code", "energy_above_hull_meV_per_atom": 145, "magnetic_order": "ferromagnetic", "kind_of_order_is_decided_in_this_method": false}, "notes_on_the_results": {"notes": ["The remaining notes are on the crystal's structure and ground state.", "The magnetic order is undecided, since the lowest states are too close to rank with confidence.", "The gap depends on the order: in r²SCAN+rVV10 and on the same k-points, another state, with opposed spins and no net moment, has a gap that is 0.06 eV wider."]}, "run_times": {"this_property": ["Our DFT code, r²SCAN+rVV10 single point with density of states (50 atoms, 60 k-points, 450-point k-mesh for the density of states, spin-polarised): 6.2 min on 16 vCPUs (AMD EPYC)."]}}